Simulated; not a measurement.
{"formula": "C7H8Cl2O4", "space_group": "C2", "property": "Bader charges", "method": {"name": "r²SCAN+rVV10, with Bader's analysis of the density", "program": "our DFT code", "known_error": "In our tests on over 100 crystals, our DFT code's and VASP's mean charges of an element differed by 0.01 e in the median, and by about 0.3 e at most, in perchlorates, where our DFT code's match a calculation with all the electrons."}, "notes": ["Sites are numbered by element in the order of the structure's list, and are given only where an element's atoms differ by 0.05 e or more.", "A Bader charge is not an oxidation state: in a salt it's usually smaller, and in an alloy it also counts how the atoms share the space.", "Our own script averages the atoms' charges, and gives any maximum of the density on a bond between two like atoms of a non-metal or metalloid to those atoms.", "The remaining notes are on the crystal's structure and ground state.", "In a crystal of molecules, the gap in r²SCAN+rVV10 was typically 35 to 45% narrower than by G₀W₀ in our tests."], "structure": {"cell": {"a": 14.15, "b": 8.874, "c": 9.613, "beta": 130.43}, "sites": [["C", "2a", 0, 0, 0], ["C", "2b", 0, 0.303, 0.5], ["C", "4c", 0.005, 0.0556, 0.4243], ["C", "4c", 0.0152, 0.7522, 0.093], ["C", "4c", 0.0966, 0.7045, 0.9269], ["C", "4c", 0.1038, 0.0937, 0.0395], ["C", "4c", 0.1146, 0.3975, 0.5844], ["C", "4c", 0.1351, 0.0074, 0.5053], ["H", "4c", 0.0603, 0.9787, 0.6883], ["H", "4c", 0.0668, 0.172, 0.9272], ["H", "4c", 0.0906, 0.6749, 0.1921], ["H", "4c", 0.1027, 0.4627, 0.4778], ["H", "4c", 0.1279, 0.475, 0.6838], ["H", "4c", 0.1469, 0.1585, 0.164], ["H", "4c", 0.1735, 0.0229, 0.0566], ["H", "4c", 0.1965, 0.3269, 0.6511], ["O", "4c", 0.0228, 0.204, 0.638], ["O", "4c", 0.0515, 0.9003, 0.1535], ["O", "4c", 0.1529, 0.7778, 0.8997], ["O", "4c", 0.2167, 0.0835, 0.5404], ["Cl", "4c", 0.1341, 0.51, 0.9928], ["Cl", "4c", 0.1544, 0.8089, 0.5506]], "relaxed_in": "r²SCAN+rVV10", "starting_structure": "a measured one from the Crystallography Open Database"}, "values": {"mean_charges_e": {"C": 0.64, "H": 0.06, "O": -1.13, "Cl": -0.23}, "charges_of_unlike_sites_e": {"C1": 0.9, "C2": 0.93, "C3": 0.57, "C4": 0.57, "C5": 1.22, "C6": -0.02, "C7": -0.01, "C8": 1.23, "H1": 0.13, "H2": 0.06, "H3": 0.13, "H4": 0.04, "H5": 0.03, "H6": 0.05, "H7": 0.04, "H8": 0.04, "O1": -1.1, "O2": -1.1, "O3": -1.16, "O4": -1.17}, "mean_basin_volumes_Å3": {"C": 7.1, "H": 6.3, "O": 15.9, "Cl": 30.2}}, "ground_state": {"method": "r²SCAN+rVV10", "program": "our DFT code", "energy_above_hull_meV_per_atom": 270, "magnetic_order": "none"}, "notes_on_the_results": {"notes": ["The basins leave out 2% of the cell, where the density is under 0.001 electrons per bohr³."]}, "run_times": {"this_property": ["Our DFT code, r²SCAN+rVV10 single point with Bader charges (42 atoms, 96 k-points): 27 s on 16 vCPUs (AMD EPYC)."]}}